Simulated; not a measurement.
{"formula": "Tl2O2BrCl", "space_group": "Pmm2", "property": "band gap", "method": {"name": "HSE06, without phonons or spin–orbit coupling, but for the values that name the coupling", "program": "dft", "known_error": "In our tests on 150 semiconductors to which it gave 1 to 4 eV, HSE06 missed the measured gap by 0.3 eV on average, and was up to about 1 eV too narrow in ionic ones."}, "notes": ["The change that spin–orbit coupling makes to the gap is from HSE06 made self-consistent with it.", "Coordinates of k are in the reciprocal axes of the conventional cell."], "values": {"band_gap_eV": 1.68, "gap_type": "indirect", "valence_top_at": "zone-boundary point k = (0, 0.5, 0)", "conduction_bottom_at": "Γ", "least_direct_gap_eV": 1.78, "least_direct_gap_at": "Γ", "band_gap_with_spin_orbit_eV": 1.67, "least_direct_gap_with_spin_orbit_eV": 1.73}, "structure": {"cell": {"a": 3.731, "b": 4.181, "c": 8.426}, "sites": [["Tl", "1a", 0, 0, 0], ["Tl", "1d", 0.5, 0.5, 0.2537], ["Br", "1b", 0, 0.5, 0.4895], ["Cl", "1c", 0.5, 0, 0.7819], ["O", "1b", 0, 0.5, 0.0844], ["O", "1c", 0.5, 0, 0.1668]], "relaxed_in": "r²SCAN+rVV10", "starting_structure": "a calculated one from the Open Quantum Materials Database"}, "ground_state": {"method": "r²SCAN+rVV10", "program": "dft", "energy_above_hull_meV_per_atom": 1, "band_gap_eV": 1.04, "band_gap_with_spin_orbit_eV": 1.05, "magnetic_order": "none"}, "run_times": {"this_property": ["HSE06 single point with band energies, 2 runs (6 atoms): 8 s (24 k-points, bands at 1 k-point) and 30 s (120 k-points, bands at 5 k-points) on 16 vCPUs (Intel Xeon).", "HSE06+SOC single point with band energies (6 atoms, 24 k-points, bands at 1 k-point): 34 s on 16 vCPUs (Intel Xeon).", "Together these used 19 vCPU-minutes."]}}